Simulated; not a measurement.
{"material": "amorphous Al₂O₃", "defect": "holes trapped by the film itself, singly and as a closed-shell pair", "method": "These results are calculated by density functional theory, in the hybrid HSE06 unless a key names another functional. The film is modelled by 6 periodic cells, with no surface, which were chosen from 8 for a low energy and a wide gap. First the learned potential PET-MAD-S 1.6 quenched them from the melt at about 60 K/ps, with springs to keep hot anions from pairing. r²SCAN then aged each by keeping whichever of over 100 local disturbances lowered it, and r²SCAN+rVV10 relaxed it to zero stress. Plain r²SCAN then relaxed its atoms once more. Each site is one cell, with the deepest trap that was found in it at each charge. A pair can lie elsewhere than a single carrier, or switch several bonds, so U needn't be one trap's. Our plane-wave PAW DFT code relaxed each charge at fixed volume and spin, first in r²SCAN (500 eV) from distorted starts and from the neighbouring charges' structures, and then in HSE06 (450 eV) from the best of those, at the k-point (¼, ¼, ¼), with Γ too for the band edges. Spin–orbit coupling and zero-point motion are left out. Charged cells have Kumagai and Oba's correction, and vertical levels that of Gake et al., both in our own code, with the film's dielectric constants from perturbation theory in r²SCAN, at Γ in one to three of its cells.", "known_error": "In our tests, mostly on vacancies, H and main-group guests in oxides and nitrides, a site's thermodynamic level in HSE06 moved by 0.05 eV in VASP at the same structures (root mean square), by 0.2 in a cell four times as large, and by 0.2 with 60% more starts, which moved a mean of six sites by 0.1. Most hardly moved, and a few by 1 eV or more. Those starts moved HSE06's vertical levels by 0.4 eV, and formation energies in both HSE06 and r²SCAN by 0.2, apart from two sites in Si₃N₄. Where we compared them, HSE06's gaps of such cells lay from about 1.5 eV under measured ones (SiO₂ and AlN) to about 1 over (Nb₂O₅), so whether a level near an edge is in a real film's gap isn't settled.", "check_against_measurements": "In HSE06, eleven vertical levels in amorphous oxides were 0.9 eV from measured absorption, photoemission and detrapping energies (root mean square), which misses our bar of 0.6, though an absorption also has the attraction that these leave out. The error in a change was 1.2 eV, against 2.1 for predicting none. HSE06's thermodynamic levels in two silicate glasses failed against redox potentials in melts: under 80% of pairs were in order, and changes were worse than predicting none. A melt compensates each charge and these cells don't, and the errors follow the defect's charge, by about 1 eV for each unit.", "definitions": "A level is the Fermi level at which two relaxed charges are equal in energy, whatever barrier lies between them. A vertical level keeps the atoms of its first charge, and has no attraction between electron and hole. Each method's edges are its own highest filled and lowest empty levels of the same cell with nothing added. They can be tail states, and they and the film's own traps can lie on the miscoordinated atoms that a fast quench leaves. U is the level at which a charge gains an electron less that at which it loses one. A carrier counts as spread if under about half of it lies in a sphere of 15 atoms' volume. So small a cell can't hold a shallow, hydrogen-like state. A state with no unpaired electron is spin-restricted. Each method has its own state of each charge, which is the lowest that it found, except that one with a spread carrier has to be 0.7 eV lower to count. Charges that weren't tried can be lower, as the film itself can trap further carriers. A bond is any contact within 0.45 Å of the covalent radii's sum that no third atom bridges at over 80°.", "charges_tried": ["+2", "+1", "0"], "sites": 6, "levels": [{"charges": "+2/+1", "above_valence_edge_in_hse06_ev": {"mean": 0.29, "standard_deviation": 0.48, "sites": 6}, "below_conduction_edge_in_hse06_ev": {"mean": 5.18, "standard_deviation": 0.47, "sites": 6}, "above_valence_edge_by_site_in_hse06_ev": [0.7, 0.55, 0.09, -0.47, 0.77, 0.07], "above_valence_edge_in_r2scan_ev": {"mean": -0.82, "standard_deviation": 0.45, "sites": 6}, "notes_on_hse06": ["At 1 of the 6 sites it lies below the valence edge, so charge +2 is at best metastable."]}, {"charges": "+1/0", "above_valence_edge_in_hse06_ev": {"mean": 0.62, "standard_deviation": 0.25, "sites": 6}, "below_conduction_edge_in_hse06_ev": {"mean": 4.85, "standard_deviation": 0.23, "sites": 6}, "above_valence_edge_by_site_in_hse06_ev": [0.52, 0.69, 1.08, 0.47, 0.51, 0.41], "above_valence_edge_in_r2scan_ev": {"mean": -0.13, "standard_deviation": 0.18, "sites": 6}}, {"charges": "+2/0", "above_valence_edge_in_hse06_ev": {"mean": 0.45, "standard_deviation": 0.27, "sites": 6}, "below_conduction_edge_in_hse06_ev": {"mean": 5.01, "standard_deviation": 0.25, "sites": 6}, "above_valence_edge_by_site_in_hse06_ev": [0.61, 0.62, 0.59, 0.0, 0.64, 0.24], "above_valence_edge_in_r2scan_ev": {"mean": -0.48, "standard_deviation": 0.26, "sites": 6}, "notes_on_hse06": ["At 1 of the 6 sites it lies below the valence edge, so charge +2 is at best metastable."]}], "vertical_levels": [{"from_charge": "+2", "to_charge": "+1", "above_valence_edge_in_hse06_ev": {"mean": 5.09, "standard_deviation": 0.41, "sites": 4}, "below_conduction_edge_in_hse06_ev": {"mean": 0.39, "standard_deviation": 0.3, "sites": 4}, "above_valence_edge_by_site_in_hse06_ev": [5.61, null, 5.16, 4.65, null, 4.93], "notes_on_hse06": ["At 2 of the 6 sites there is no value, as a carrier lay away from the defect, the orbital nearest the gap wasn't the defect's, the changed state wasn't found on it, or a calculation failed. The mean leaves such sites out."]}, {"from_charge": "+1", "to_charge": "0", "above_valence_edge_in_hse06_ev": {"mean": 2.55, "standard_deviation": 0.44, "sites": 6}, "below_conduction_edge_in_hse06_ev": {"mean": 2.92, "standard_deviation": 0.38, "sites": 6}, "above_valence_edge_by_site_in_hse06_ev": [2.44, 3.07, 3.12, 2.18, 2.34, 2.13]}], "u_by_charge_in_hse06_ev": {"+1": {"mean": 0.33, "standard_deviation": 0.54, "sites": 6}}, "states_in_hse06": [{"charge": "+2", "sites_by_where_its_carriers_lie": {"bound": 6}, "sites_where_it_is_the_lowest_of_the_charges_tried_somewhere_in_the_gap": 5, "sites_by_unpaired_electrons": {"0": 6}, "sites_with_a_new_bond_between_anions": {"O–O": 6}}, {"charge": "+1", "sites_by_where_its_carriers_lie": {"bound": 6}, "sites_where_it_is_the_lowest_of_the_charges_tried_somewhere_in_the_gap": 4, "sites_by_unpaired_electrons": {"1": 6}, "sites_by_element_with_most_spin": {"O": 6}}, {"charge": "0", "sites_where_it_is_the_lowest_of_the_charges_tried_somewhere_in_the_gap": 6, "sites_by_unpaired_electrons": {"0": 6}}], "film": {"cells": 6, "atoms_in_a_cell": {"Al": 44, "O": 66}, "atoms_of_all_its_cells_by_number_of_bonds_in_r2scan": {"Al": {"4": 123, "5": 122, "6": 19}, "O": {"2": 13, "3": 342, "4": 41}}, "density_in_r2scan_rvv10_g_per_cm3": 3.18, "static_dielectric_constant_in_r2scan": 7.95, "electronic_dielectric_constant_in_r2scan": 2.79, "gap_in_hse06_ev": 5.46, "gap_in_r2scan_ev": 4.36}, "run_times": ["a batch of r²SCAN relaxations in our DFT code, 60 runs (110 atoms): 11 to 399 s each on 16 vCPUs (AMD EPYC).", "a batch of r²SCAN single points in our DFT code, 6 runs (110 atoms): 9 to 12 s each on 16 vCPUs (AMD EPYC).", "a batch of HSE06 relaxations in our DFT code, 35 runs (110 atoms): 43 to 1,786 s each on 16 vCPUs (AMD EPYC).", "a batch of HSE06 single points in our DFT code, 12 runs (110 atoms): 19 to 280 s each on 16 vCPUs (AMD EPYC)."]}